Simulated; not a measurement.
{"formula": "Li2PdGa", "space_group": "F-43m", "property": "optical response and colour of a metal", "method": {"name": "r²SCAN", "program": "dft", "known_error": "In our tests on 21 metals, its reflectance near 633 nm missed the measured one by 4 percentage points in the median, but by 19 to 28 in copper, TiN and AuAl₂, and in an earlier test by 38 in VN."}, "notes": ["The spectrum is that of independent particles, without local fields or spin–orbit coupling. The free electrons' damping isn't calculated, but taken as 0.1 eV. The transitions between bands are smeared by 0.1 eV, and their lifetimes, which would smooth peaks and dips, are left out.", "A reflectance is a flat surface's at normal incidence, and the colour is that of its mirror reflection in daylight. They and ε are means over polarisations. The film is free-standing and has that mean ε, and the sunlight is AM1.5G. The sphere is far smaller than the wavelength, and a value for a range is a mean over photon energy.", "The lowest plasmon is taken as the first energy at which ε₁ rises through zero with an ε₂ under 2, or under 5 if that zero is sharp. The strongest peak of energy loss can lie far higher."], "values": {"unscreened_plasma_energy_of_free_electrons_eV": 7.6, "lowest_plasmon_eV": 7.46, "interband_onset_eV": null, "reflectance_percent": {"450 nm": 58, "550 nm": 83, "633 nm": 89, "650 nm": 90}, "permittivity_at_633_nm": {"ε1": -15, "ε2": 3.7}, "interband_ε2": {"0.5 eV": 31, "0.75 eV": 36, "1 eV": 28, "1.25 eV": 14, "1.5 eV": 6.1, "2 eV": 2.9, "3 eV": 4.3, "5 eV": 6.2}, "plasmonic_quality_−ε1/ε2_at_633_nm": 4.0, "colour_CIELAB": {"L*": 93, "a*": -4, "b*": 19, "C*": 19}, "sunlight_absorbed_by_an_opaque_piece_percent": 17, "daylight_through_a_10_nm_film_percent": 55, "absorption_of_a_small_sphere_in_water_um2_per_um3": {"400 to 700 nm": 42, "700 to 1350 nm": 1.4}, "mean_interband_ε2_from_800_to_2500_nm": 25}, "structure": {"cell": {"a": 6.045}, "sites": [["Li", "4a", 0, 0, 0], ["Li", "4c", 0.25, 0.25, 0.25], ["Pd", "4b", 0.5, 0.5, 0.5], ["Ga", "4d", 0.75, 0.75, 0.75]], "relaxed_in": "r²SCAN", "starting_structure": "a calculated one from the Materials Project"}, "ground_state": {"method": "r²SCAN", "program": "dft", "energy_above_hull_meV_per_atom": 0, "magnetic_order": "none"}, "notes_on_the_results": {"notes": ["The mean ε₁ first rises through zero at 4.36 eV, but with an ε₂ of 3.4 that is too damped to count as a plasmon. With such a loss a zero counts only if its width is under a fifth of its energy, and this one's width is 2.40 eV. The lowest zero that is sharp, or has little loss, is the plasmon at 7.46 eV.", "Up to 8 eV, the mean ε₂ of the transitions between bands has local peaks of 45 at 0.6 eV, 4.5 at 3.2 eV and 6.5 at 5.2 eV. It is already over 1 at 0.3 eV, the lowest energy that is looked at, so no onset is given. A clear window, in which it stays under 1 just above the plasmon, is looked for only where the plasmon lies under 5 eV.", "Between 0.5 and 5 eV, a small sphere of it in water absorbs with its most prominent peak at 2.72 eV, where its cross-section for each volume is 100 μm² per μm³ and ε is −3.9 + 2.9i. The sphere's plasmon needs ε₁ near −3.5 and a small ε₂."]}, "run_times": {"this_property": ["r²SCAN single point with independent-particle optics (4 atoms, 10×10×10 k-mesh, 23 empty bands): 29 s on 4 vCPUs (AMD EPYC)."]}}